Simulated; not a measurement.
{"formula": "CaYCuS3", "space_group": "Pnma", "property": "band gap", "method": {"name": "HSE06, without phonons or spin–orbit coupling, but for the values that name the coupling", "program": "dft", "known_error": "In our tests on 80 compounds of Cu or Ag, HSE06 missed the measured gap by 0.35 eV on average, and was usually too narrow."}, "caution": "The crystal's structure or ground state is in some doubt; see the notes after the results.", "structure": {"cell": {"a": 10.774, "b": 3.929, "c": 11.235}, "sites": [["Ca", "4c", 0.1824, 0.25, 0.0035], ["Y", "4c", 0.0115, 0.25, 0.687], ["Cu", "4c", 0.2566, 0.25, 0.2846], ["S", "4c", 0.1097, 0.25, 0.4366], ["S", "4c", 0.2766, 0.25, 0.684], ["S", "4c", 0.4522, 0.25, 0.3621]], "relaxed_in": "r²SCAN", "starting_structure": "a calculated one from the Open Quantum Materials Database"}, "values": {"band_gap_eV": 2.09, "gap_type": "direct", "valence_top_at": "Γ", "conduction_bottom_at": "Γ", "least_direct_gap_eV": 2.09, "band_gap_with_spin_orbit_eV": 2.09}, "ground_state": {"method": "r²SCAN", "program": "dft", "energy_above_hull_meV_per_atom": 31, "band_gap_eV": 1.45, "magnetic_order": "none"}, "notes_on_the_results": {"notes": ["Spin–orbit coupling doesn't change the gap in r²SCAN on this structure, and so is taken not to change HSE06's.", "The remaining notes are on the crystal's structure and ground state.", "Started from a learned potential's guess instead, DFT relaxes the crystal into another form, with space group Pnma and 20.64 Å³ per atom, which is 31 meV per atom lower.", "The crystal lies 31 meV per atom above another structure of this formula, one from OQMD in space group Pnma too but with its atoms arranged differently."]}, "run_times": {"this_property": ["HSE06 single point with band energies (24 atoms, 32 k-points, bands at 1 k-point): 33 s on 32 vCPUs (Intel Xeon).", "r²SCAN+SOC single point with band energies (24 atoms, 20 k-points, with a search for the band edges over many further k-points): 39 s on 16 vCPUs (Intel Xeon).", "Together these used 28 vCPU-minutes.", "Of these, the runs added for a study of the band edges with spin–orbit coupling (methods run: r²SCAN+SOC) used 10 vCPU-minutes.", "A calculation may also rest on runs that weren't added for it."]}}